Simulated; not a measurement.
{"defect": "a vacancy of O", "place": "2.3 Å into the amorphous Si₂N₂O from interface 1, Si(001) under Si₂N₂O", "stack": "Si₂N₂O on Si(001)", "series": ["the O vacancy in a stack of Si₂N₂O on Si(001), by its depth at interface 1, Si(001) under Si₂N₂O"], "model": "The clean cell has 244 atoms and is 11.5 × 11.5 Å in the plane. It repeats 18 Å of Si and 10 Å of amorphous Si₂N₂O, with no vacuum. In the plane the Si has r²SCAN's lattice constant (a = 5.444 Å). The film is one small, fully bonded network of about 2.9 g/cm³, which stands in for the glass. The channel's atoms with one, two and three bonds to O or N number 2, 6 and 1 at interface 1, and 2, 6 and 1 at interface 2. The cell is one of 48 networks that were annealed by switching bonds under a model of springs, with eight H atoms on chosen sorts of site. The learned potential PET-MAD relaxed the lowest, and r²SCAN chose among eight for a low energy, a clean gap, a small field in the channel and a usual density. The first choice broke bonds as it aged, and this is a later one. The cell was aged until 47 anneals and pushes with PET-MAD proposed nothing that r²SCAN put 0.01 eV lower. r²SCAN then relaxed its atoms and its period. A real interface has many local structures, and this is only one.", "method": "Plane-wave PAW DFT in our DFT code, with waves that fade out about a cutoff of 510 eV and end at 561, the one k-point (¼, ¼, ¼) and 0.01 eV of Gaussian smearing. The meta-GGA r²SCAN and the screened hybrid HSE06 each relaxed all the atoms, at a fixed lattice. The learned potential PET-MAD, which knows no charge, relaxed 48 starts near this site and proposed 12 forms. Rough neutral single points, and then the relaxed states' orbitals, suggested which charges could be stable with the Fermi level between about -1.6 and 2.7 eV on HSE06's scale below. No charge past ±4 was tried, nor past ±2 in a cell that differs from the clean one only by an O atom or an added H. r²SCAN relaxed the likeliest forms, and some that were built by rule, with the charge +2, +1 or 0. In each charge that it held, it also relaxed any new form among the lowest two that another learned potential found from those forms and 32 or more distortions. That search had two rounds, whose starts and forms are counted together, repeats included. The second had more and other distortions, and handed up to twice as many forms to r²SCAN. HSE06 relaxed the lowest of them and further starts, with the charge 0. Each charge's lowest state was then solved again, in every functional, with a free spin and a search for lower electronic states. A charge counts only if it stays at the defect. Its periodic images are removed by this study's own solution of Komsa and Pasquarello's model, with a Gaussian charge and a fitted dipole between layers of calculated permittivity, lined up at the far atoms. As a check, HSE06 relaxed each state again in a cell of twice the area, without that search. A layer's band edges are calculated apart, in the same functional on a k-mesh, and lined up by the potential at its inner atoms. They are the bulk material's, and lack a thin layer's confinement, though a monolayer's are those of the lone sheet. A crystal's have r²SCAN's shift from spin–orbit coupling, which nothing else has, and a glass's lie in the tails of its bands. No energy has vibrations or temperature.", "known_errors": "Against 10 measured levels of dangling bonds at Si and SiC under SiO₂, HSE06 was 0.58 eV off on average (28% of the gap). That failed our check, as it did no better between like cases than predicting no change. On Si its +1/0 levels were on average 0.31 eV too low (28%), and its 0/−1 levels 0.13 eV too high (12%). On SiC those of a C adatom over a second-layer C, which may not be the measured centre, were 2.01 eV too high (62%). Against 46 measured levels of main-group defects in bulk crystals, placed in the middle of such stacks' channels, HSE06 gave a value for 43, and was 0.13 eV off on average (7% of the gap). That missed our marks, but beat predicting no change between like cases. Against 24 measured levels of transition metals placed likewise, HSE06 was 0.18 eV off on average (13% of the gap). That passed our check. Against 9 measured levels in insulators, which are less surely assigned, HSE06 gave a value for 7, and was 0.54 eV off on average (8% of the insulator's calculated gap), mostly too low. That missed our marks, but beat predicting no change between like cases. Against 36 measured valence offsets at insulators, HSE06 was 0.73 eV off on average (36% of their size), mostly too low. That missed our marks, but beat predicting no change between like cases. HSE06's isotropic hyperfine couplings were a median of 22% from 9 measured ones. That missed our marks, but beat predicting no change between like cases. A 4×4 k-mesh moved r²SCAN's formation energies of seven defects by up to 0.03 eV (about 1%) in a stack on Si that is 12 Å wide, and a Si vacancy's by 0.18 eV (about 5%) in one of 11 Å. The search for forms had one round unless the method says two, and it can miss a lower one, above all in a glass. After one round, a harder search put some charge over 0.1 eV lower in r²SCAN in 18 of 70 random defects, by 0.55 eV on average (19% of those formation energies) and up to 1.3. After two, a third round did so in 8 of 50 others, by 0.47 eV on average (23% of those formation energies) and up to 1.0. A state with fewer than two unpaired electrons had our DFT code's light search for lower electronic states, and its standard one lowered none of 180 such states. In 139 defects, VASP's r²SCAN levels on the same structures differed by 0.02 eV on average (0.8% of the first layer's HSE06 gap).", "notes": ["Other charges were tried only in r²SCAN, which gave none that HSE06 took up. This cell can't show a shallow level.", "The defect may have further levels in its own layer's wider gap, since a charge whose orbital lies in the bands of Si can't be kept on it here."], "conventions": "Edges, levels and orbitals count from each functional's own valence edge of Si, where that layer comes nearest to the defect. A formation energy has the Fermi level there, and exchanges atoms with O₂ molecules. Atoms keep their numbers in the clean stack. The near atoms' places count from the defect's centre, with z across the layers. Each is at its periodic image nearest that, so a bond may cross the cell's edge. An IAO charge is an atom's charge in our DFT code's intrinsic atomic orbitals.", "the_site_in_the_clean_stack_in_HSE06": {"atoms": [{"atom": "O239", "bonds_angstrom": ["Si 1.619", "Si 1.624"], "bond_angles_degrees": [132.0], "iao_charge": -0.89}], "distances_between_its_neighbours_angstrom": [2.96]}, "band_edges_eV": {"HSE06": {"Si": {"valence": 0.0, "conduction": 1.13}, "amorphous Si₂N₂O": {"valence": -1.58, "conduction": 3.43}}, "HISS": {"Si": {"valence": 0.0, "conduction": 1.41}, "amorphous Si₂N₂O": {"valence": -1.88, "conduction": 4.0}}, "TASK": {"Si": {"valence": 0.0, "conduction": 1.0}, "amorphous Si₂N₂O": {"valence": -1.47, "conduction": 3.83}}, "r²SCAN": {"Si": {"valence": 0.0, "conduction": 0.76}, "amorphous Si₂N₂O": {"valence": -1.22, "conduction": 2.85}}, "G₀W₀ from HSE06, in the bulk crystal, on HSE06's scale, with no like correction to the defect's levels": {"known_error": "G₀W₀'s edges aren't shown to be better than the hybrids'. It has no vertex terms or vibrations, its gap of Si is 1.41 eV, or 26% over the 1.12 measured at room temperature, and a start from r²SCAN made seven crystals' gaps 6 to 15% narrower.", "Si": {"valence": -0.55, "conduction": 0.86}}}, "lowest held charges as the Fermi level rises through the gap of Si": {"HSE06": ["0"], "HISS": ["0"], "TASK": ["0"], "r²SCAN": ["0"]}, "charge_states": [{"charge": "0", "formation_energy_eV": {"HSE06": 5.22, "HISS": 5.67, "r²SCAN": 5.41}, "in_HSE06": {"net_spin_moment_mu_B": 0, "atoms": [{"atom": "Si190", "bonds_angstrom": {"O236": 1.635, "N165": 1.753, "N136": 1.766, "Si196": 2.478}, "bond_angles_degrees": [89.1, 96.8, 101.6, 115.6, 127.0, 128.1], "iao_charge": 1.19, "iao_charge_in_the_clean_stack": 1.64}, {"atom": "Si196", "bonds_angstrom": {"O224": 1.674, "N161": 1.73, "N148": 1.78, "Si190": 2.478}, "bond_angles_degrees": [94.2, 97.2, 102.6, 113.8, 114.4, 126.3], "iao_charge": 1.17, "iao_charge_in_the_clean_stack": 1.63}], "distances_across_the_defect_angstrom": {"Si190–Si196": 2.48}, "new_bonds_angstrom": {"Si190–Si196": 2.48}, "largest_move_of_a_host_atom_angstrom": {"within 5 Å": 0.45, "beyond": 0.15}, "included_correction_for_periodic_images_eV": 0.0, "near_atoms_angstrom": {"Si190": [-1.12, 0.32, -0.72], "Si196": [0.56, 0.85, 1.02], "O236": [-0.52, -0.25, -2.13], "N161": [2.12, 1.28, 0.4], "N165": [-2.56, -0.66, -0.53], "N136": [-1.88, 1.88, -0.42], "O224": [-0.1, 2.35, 1.38], "N148": [0.6, 0.22, 2.68], "N133": [-1.41, -1.74, 1.88], "N145": [-2.1, 0.6, 2.06], "Si182": [-2.64, -0.83, 1.17], "Si177": [-1.72, 2.13, 1.29], "H119": [-0.11, 2.17, -2.18], "Si197": [-0.99, -0.46, 2.96], "O235": [1.52, -3.06, -0.4], "Si189": [3.14, 1.0, -1.06], "Si117": [-0.67, -1.57, -3.15]}}, "change of HSE06's formation energy in a cell of twice the area, eV": 0.0, "higher_forms_without_the_electronic_search": {"r²SCAN": [{"eV_higher": 1.19, "net_spin_moment_mu_B": 0, "new_bonds_angstrom": {"Si103–O236": 1.65, "Si117–Si190": 2.55, "Si190–Si196": 2.58}, "broken_bonds_angstrom": {"Si103–Si117": 3.16, "Si190–O236": 3.39}}]}}], "charges_tried_and_not_held": {"r²SCAN": {"+2": "a hole lay in the stack's own filled states, wholly or in part"}}, "agreement_of_the_functionals": {"formation_energies_of_one_sign": "1 of 1"}, "run_times": ["r²SCAN relaxation in our DFT code, 10 runs (243 to 244 atoms): 43 to 220 s each on 16 vCPUs (AMD EPYC, AMD EPYC 9755, Intel Xeon).", "search of the defect's forms with the learned potential PET-MAD, 2 runs (243 atoms): 336 to 539 s each on 16 vCPUs (AMD EPYC).", "r²SCAN single point with a search for lower states in our DFT code, 2 runs (243 to 244 atoms): 87 to 110 s each on 16 vCPUs (AMD EPYC).", "r²SCAN rough single points on the proposed forms in our DFT code, 2 runs (243 atoms): 35 to 86 s each on 16 vCPUs (AMD EPYC).", "relaxations with a learned potential, and not DFT, 2 runs (243 atoms): 6 to 8 s each on one shared H100.", "HSE06 relaxation in our DFT code, 2 runs (243 to 244 atoms): 231 to 251 s each on 16 vCPUs (AMD EPYC).", "HSE06 single point with a search for lower states in our DFT code, 2 runs (243 to 244 atoms): 364 to 735 s each on 32 vCPUs (AMD EPYC, AMD EPYC 9755).", "HISS single point with a search for lower states in our DFT code, 2 runs (243 to 244 atoms): 365 to 720 s each on 32 vCPUs (AMD EPYC, AMD EPYC 9755).", "TASK single point with a search for lower states in our DFT code, 2 runs (243 to 244 atoms): 93 to 261 s each on 16 vCPUs (AMD EPYC, Intel Xeon Platinum 8488C).", "HSE06 relaxation in our DFT code (488 atoms): 35 s on one H200.", "HSE06 relaxation in our DFT code (487 atoms): 544 s on 32 vCPUs (AMD EPYC)."]}